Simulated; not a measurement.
{"formula": "C13H10ClN3O3", "space_group": "P-1", "property": "relaxed structure and formation energy", "method": {"name": "r²SCAN+rVV10", "program": "dft", "known_error": "On molecular and organic crystals with hydrogen in our tests, none with a Hubbard U, it put 14 formation energies 0.1 eV per atom below their measured enthalpies, and made volumes 5% too small, on average. Its competing phases and elements may have used any of our builds. Put on one zero, their energies agreed within 0.13 meV per atom in nine of ten, but about one magnetic run in fifty ended in another state."}, "notes": ["The hull is built from a list of measured and predicted phases of these elements, in the same method. Most of those were relaxed by a learned potential and then loosely by DFT, which in a few left the potential's cell as it was.", "The formation energy leaves out zero-point energy, which matters with so much hydrogen, and in our tests those of compounds rich in N–H bonds lay 0.06 to 0.19 eV per atom below their measured enthalpies.", "The cohesive energy is relative to free atoms, and not to free molecules.", "An organic compound can lie far above the hull and still keep, since its bonds change only over high barriers.", "The groups are judged by their atoms' distances, and leave out bonds to metals.", "A label such as C1 counts that element's sites, in the structure's order.", "The formation energy is relative to graphite, H₂ molecules, O₂ molecules, N₂ molecules and Cl₂ molecules.", "Our list of phases has no other structure of this formula, so none was compared.", "In a crystal of molecules, the gap in r²SCAN+rVV10 was typically 35 to 45% narrower than by G₀W₀ in our tests."], "structure": {"cell": {"a": 5.876, "b": 7.039, "c": 15.655, "alpha": 79.07, "beta": 81.44, "gamma": 64.86}, "sites": [["C", "2i", 0.009, 0.2793, 0.4549], ["C", "2i", 0.0097, 0.2138, 0.8808], ["C", "2i", 0.0437, 0.7888, 0.4514], ["C", "2i", 0.0924, 0.0653, 0.6935], ["C", "2i", 0.1181, 0.4813, 0.8129], ["C", "2i", 0.1487, 0.1158, 0.6056], ["C", "2i", 0.1567, 0.8919, 0.2746], ["C", "2i", 0.2207, 0.9527, 0.1809], ["C", "2i", 0.244, 0.3076, 0.9544], ["C", "2i", 0.2465, 0.4605, 0.8842], ["C", "2i", 0.2916, 0.7527, 0.4201], ["C", "2i", 0.3138, 0.3239, 0.3471], ["C", "2i", 0.3473, 0.8052, 0.332], ["H", "2i", 0.126, 1.0032, 0.0562], ["H", "2i", 0.1116, 0.5976, 0.7555], ["H", "2i", 0.1766, 0.4815, 0.3249], ["H", "2i", 0.2414, -0.0074, 0.7379], ["H", "2i", 0.3416, 0.0812, 0.5802], ["H", "2i", 0.3188, 0.2133, 0.3058], ["H", "2i", 0.3387, 0.2816, 0.0127], ["H", "2i", 0.4395, 0.6803, 0.4648], ["H", "2i", 0.499, 0.3231, 0.3472], ["H", "2i", 0.4598, 0.2264, 0.693], ["O", "2i", 0.1467, 0.6487, 0.5989], ["O", "2i", 0.2483, 0.2566, 0.4366], ["O", "2i", 0.3607, 0.0458, 0.1597], ["N", "2i", -0.0012, 0.3591, 0.8116], ["N", "2i", 0.1132, 0.9165, 0.1168], ["N", "2i", 0.1257, 0.1839, 0.9529], ["Cl", "2i", 0.401, 0.6212, 0.8835]], "relaxed_in": "r²SCAN+rVV10", "before_relaxation": {"source": "a measured one from the Crystallography Open Database", "space_group": "P-1", "cell": {"a": 5.907, "b": 7.338, "c": 15.816, "alpha": 78.26, "beta": 82.03, "gamma": 67.99}, "sites": [["C", "2i", 0.0107, 0.2797, 0.4557], ["C", "2i", 0.0141, 0.211, 0.8794], ["C", "2i", 0.0424, 0.7875, 0.4506], ["C", "2i", 0.0898, 0.0655, 0.6926], ["C", "2i", 0.1225, 0.4726, 0.8126], ["C", "2i", 0.1446, 0.1162, 0.6053], ["C", "2i", 0.1516, 0.8916, 0.2753], ["C", "2i", 0.2163, 0.9541, 0.1818], ["C", "2i", 0.2444, 0.3077, 0.9516], ["C", "2i", 0.2472, 0.4554, 0.8827], ["C", "2i", 0.2837, 0.7492, 0.4187], ["C", "2i", 0.3164, 0.3158, 0.3476], ["C", "2i", 0.3388, 0.8014, 0.3315], ["H", "2i", 0.1161, 0.991, 0.0684], ["H", "2i", 0.1218, 0.5713, 0.7651], ["H", "2i", 0.2068, 0.4484, 0.3282], ["H", "2i", 0.2152, 0.0024, 0.7299], ["H", "2i", 0.307, 0.0859, 0.5838], ["H", "2i", 0.3075, 0.227, 0.3122], ["H", "2i", 0.3254, 0.2945, 0.0001], ["H", "2i", 0.4091, 0.6881, 0.4562], ["H", "2i", 0.4806, 0.3146, 0.3432], ["H", "2i", 0.4993, 0.2237, 0.6896], ["O", "2i", 0.1419, 0.6464, 0.5969], ["O", "2i", 0.2473, 0.2514, 0.4367], ["O", "2i", 0.355, 0.046, 0.1609], ["N", "2i", 0.0027, 0.3518, 0.8107], ["N", "2i", 0.1073, 0.9194, 0.1182], ["N", "2i", 0.1291, 0.1826, 0.9509], ["Cl", "2i", 0.3987, 0.6166, 0.8826]]}}, "values": {"formation_energy_eV_per_atom": -0.211, "energy_above_hull_meV_per_atom": 272, "cohesive_energy_eV_per_atom": 5.14, "band_gap_eV": 2.97, "gap_is_direct": false, "least_direct_gap_eV": 3.06, "density_g_per_cm3": 1.69, "volume_Å3_per_atom": 9.56, "magnetic_order": "none", "covalent_groups_of_non_metals_per_formula_unit": {"C13H10ClN3O3": 1}, "dimensions_of_bonding": 0, "is_polar": false, "nearest_neighbours_Å": {"H–N": 1.04, "C–H": 1.08, "C–O": 1.22, "C–N": 1.33, "C–C": 1.38, "C–Cl": 1.72}, "neighbours": {"C1": "2 O at 1.22 and 1.34 Å (124° apart) and 1 C at 1.48 Å", "C2": "3 N (1 at 1.33, 1 at 1.34 and 1 at 1.38 Å)", "C3 and C7": "3 C at 1.39 to 1.49 Å", "C4, C6, C11 and C13": "1 H at 1.08 Å and 2 C at 1.38 to 1.40 Å (C–C–C 120°)", "C5 and C9": "1 H at 1.09 Å, 1 N at 1.33 Å and 1 C at 1.39 Å (N–C–C 121°)", "C8": "1 O at 1.23 Å, 1 N at 1.38 Å and 1 C at 1.49 Å", "C10": "2 C at 1.39 Å (118° apart) and 1 Cl at 1.72 Å", "C12": "3 H at 1.09 Å and 1 O at 1.44 Å", "H1": "1 N at 1.04 Å, facing 1 N at 1.86 Å (N–H···N 174°)", "H2, H3, H4, H5, H6, H7, H8, H9 and H10": "1 C at 1.08 to 1.09 Å", "O1 and O3": "1 C at 1.22 to 1.23 Å", "O2": "2 C at 1.34 and 1.44 Å (115° apart)", "N1 and N3": "2 C at 1.33 to 1.34 Å (117° apart)", "N2": "1 H at 1.04 Å and 2 C at 1.38 Å (C–N–C 131°)", "Cl": "1 C at 1.72 Å"}, "lowest_mixture_of_other_formulas": [{"formula": "C", "share_of_atoms": 0.396}, {"formula": "NH4HCO3", "space_group": "Pccn", "share_of_atoms": 0.25, "formation_energy_eV_per_atom": -0.965, "structure_is_from": "the Materials Project"}, {"formula": "NH4Cl", "space_group": "P-43m", "share_of_atoms": 0.2, "formation_energy_eV_per_atom": -0.706, "structure_is_from": "the Materials Project"}, {"formula": "NH4CH2O2N", "space_group": "Ibam", "share_of_atoms": 0.138, "formation_energy_eV_per_atom": -0.731, "structure_is_from": "the Materials Project"}, {"formula": "N2", "space_group": "P4_2/mnm", "share_of_atoms": 0.017, "formation_energy_eV_per_atom": -0.047, "structure_is_from": "the Materials Project"}], "energy_above_that_mixture_meV_per_atom": 272}, "measured": ["Measured at 295 K: a = 5.907 Å, b = 7.338 Å, c = 15.816 Å, α = 78.26°, β = 82.03° and γ = 67.99° (Lu et al., Acta Crystallographica E, 2011; COD 2231097). The relaxed volume is 7.6% smaller. In the measured cell, the relaxed fractional coordinates put every atom but H within 0.07 Å of its measured place, and every H within 0.25 Å. A measured place of H is often rough, above all where it was found with X-rays, which hardly see H and put it too near the atom that it is bonded to."], "notes_on_the_results": {"notes": ["DFT reaches this structure both by itself and after a learned potential has taken the relaxation's first steps. No distortion of lower symmetry was looked for, except any that an order of spins or orbitals brings, so the crystal may be unstable against one.", "Its volume ends 8% smaller than in the measured structure from which it began. The calculation leaves out thermal and zero-point expansion.", "The strongest bonds, judged by their lengths, form separate C₁₃H₁₀O₃N₃Cl groups, and the shortest contact between those is H–N at 1.86 Å. Between atoms other than H it is N–N at 2.89 Å.", "No moments survive from a start with parallel spins.", "The band gap is indirect, from the zone-boundary point k = (0, 0.5, 0.5) to a point near k = (0.07, 0.11, 0.16). The least direct gap lies at a point near k = (0.02, 0.38, 0.2). Here k is in the reciprocal axes of the conventional cell."]}, "run_times": {"relaxation_and_ground_state": ["The learned potential PET-MAD, first guess at the structure, which DFT may not use (60 atoms): 29 s on 4 vCPUs (Intel Xeon).", "r²SCAN+rVV10 single point, 2 runs (60 atoms, 18 k-points, spin-polarised): 10 to 17 s each on 16 vCPUs (AMD EPYC).", "r²SCAN+rVV10 relaxation, 5 runs (60 atoms): from 10 s (12 k-points, 2 steps) to 37 s (18 k-points, 14 steps) on 16 vCPUs (AMD EPYC), summing to 1.8 min.", "r²SCAN+rVV10 single point with band energies, 3 runs (60 atoms, 24 k-points): from 12 s (bands at 15 k-points) to 24 s (bands at 79 k-points) on 16 vCPUs (AMD EPYC), summing to 50 s.", "Together these used 51 vCPU-minutes."]}}